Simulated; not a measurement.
{"material": "amorphous Hf₅₇Si₂₆Al₁₇ oxide", "family": "amorphous high-κ oxides", "design": {"base": "Hf", "second": "Si", "second_percent": 26, "third": "Al", "third_percent": 17, "fourth": null, "fourth_percent": 0, "nitrogen": 0}, "nominal_atomic_percent": {"Al": 5.83, "Hf": 19.55, "O": 65.69, "Si": 8.92}, "method": "One cell of this glass, which learned potentials quenched from the melt and DFT then relaxed. One cell's values scatter about the glass's. Springs kept the hot anions from pairing. So fast a quench leaves more disorder than a real glass has, and the composition may really crystallise or unmix. VASP then calculated the cells in r²SCAN+rVV10 at one k-point, without spin. A cell counts as relaxed if no force is over 0.15 eV/Å. A learned potential proposes how the ions follow a strain or a field, and directions in which it slides are pinned. That can leave one cell's modulus a fifth too high. The moduli are Voigt's averages, an upper bound. Neighbours are counted within 1.32 times the cation's usual distance to its three nearest anions, and their means are over the cations. The mean bond length averages each kind of bond's median. The formation energy is from the elements' crystals and molecules, whose runs had their own cutoff and k-meshes, with no correction. The electrons' responses are plain r²SCAN's. The spectrum is of independent electrons on a finer mesh, with the empty bands raised by HSE06's shift. Tauc's line is fitted where α is 30,000 to 200,000 per cm, and no gap is given where it ends well below the cells' lowest transitions. The index is at 633 nm, from ε∞ in a finite field, with that spectrum's dispersion.", "check_against_measurements": {"summary": "Against measurements on dense films and bulk glasses of oxides and oxynitrides, this method's mean error, and its root-mean-square error in a change, were: density 1% low and 5% (45 cases); Young's modulus 18% low and 21% (29 cases); index 1% high and 3% (34 cases); dielectric constant κ 3% low and 37% (76 cases); Tauc gap 13% low and 23% (31 cases, and 1 with no value). Over amorphous materials of all sorts, they were 1% high and 2% for 50 bond lengths, and 1% high and 13% for 53 coordination numbers. No formation energy or thermal conductivity was compared.", "properties": {"density": {"bar": "met", "least_change_taken_as_resolved": "12%"}, "Young's modulus": {"bar": "missed, with an error in a change of 21% (23% among films), against a bar of 11% and 64% for predicting no change", "least_change_taken_as_resolved": "26%"}, "refractive index": {"bar": "missed, with an error in a change of 4.1% among films, against a bar of 3.5% and 19% for predicting no change", "least_change_taken_as_resolved": "7%"}, "dielectric constant κ": {"bar": "missed, with an error in a change of 37% (45% among films), against a bar of 15% and 90% for predicting no change", "least_change_taken_as_resolved": "57%"}, "Tauc gap": {"bar": "missed, with an error in a change of 23%, against a bar of 9% and 39% for predicting no change", "least_change_taken_as_resolved": "26%"}, "mean bond length": {"bar": "missed, with an error in a change of 2.7% among films, against a bar of 2% and 22% for predicting no change", "least_change_taken_as_resolved": "4%"}, "mean coordination number": {"bar": "missed, with an error in a change of 13% (15% among films), against a bar of 10% and 69% for predicting no change", "least_change_taken_as_resolved": "17%"}}}, "atoms_in_the_cell": {"Al": 6, "Hf": 20, "O": 67, "Si": 9}, "density_g_per_cm3": 6.652, "youngs_modulus_gpa": 108.733, "mean_coordination": 5.371, "mean_bond_length_angstrom": 1.961, "formation_energy_ev_per_atom": -3.409, "static_dielectric_constant": 12.077, "refractive_index": 1.878, "tauc_gap_ev": 5.877, "bulk_modulus_gpa": 96.02, "shear_modulus_gpa": 41.461, "electronic_dielectric_constant": 3.448, "hse06_gap_between_levels_at_gamma_ev": 5.642, "failures": [], "structure_from_the_learned_potential": {"cubic_cell_side_angstrom": 10.812, "positions_angstrom": {"Al": [[2.522, 0.207, 3.85], [4.321, 9.187, 4.689], [2.003, 4.732, 3.454], [5.542, 6.434, 5.759], [1.965, 6.52, 8.829], [8.263, 1.792, 9.885]], "Hf": [[8.057, 9.717, 1.29], [7.442, 4.114, 7.149], [8.063, 4.124, 1.7], [9.77, 6.952, 1.967], [2.726, 10.13, 9.03], [10.486, 1.918, 1.9], [0.997, 4.831, 0.387], [1.325, 1.359, 6.635], [2.96, 6.948, 1.309], [9.471, 9.901, 4.299], [4.731, 4.162, 2.238], [6.467, 6.953, 2.812], [0.331, 9.029, 6.982], [7.172, 7.057, 8.927], [0.701, 9.72, 1.403], [10.149, 3.752, 4.591], [6.695, 0.996, 5.884], [4.219, 3.016, 5.533], [5.258, 0.631, 2.054], [8.826, 6.646, 5.411]], "O": [[7.613, 0.57, 7.639], [4.461, 3.484, 9.37], [7.1, 9.002, 8.015], [4.746, 7.519, 4.53], [9.696, 9.65, 8.224], [0.703, 2.815, 0.099], [1.907, 9.655, 10.717], [8.736, 2.479, 0.647], [9.65, 0.005, 2.436], [0.085, 10.63, 5.57], [9.053, 4.355, 8.359], [6.995, 6.712, 4.722], [8.358, 8.383, 2.971], [6.218, 3.939, 0.604], [2.376, 5.835, 7.264], [4.502, 9.319, 8.617], [3.617, 4.175, 3.991], [0.172, 8.52, 3.302], [10.75, 0.554, 0.278], [0.745, 3.467, 2.975], [1.134, 4.853, 5.121], [2.5, 9.332, 4.642], [9.491, 8.474, 5.774], [2.879, 2.743, 7.267], [9.883, 4.948, 1.114], [8.046, 10.766, 10.067], [2.642, 1.48, 5.061], [7.02, 2.831, 9.153], [7.704, 6.303, 7.125], [9.059, 2.928, 3.093], [7.764, 10.656, 4.729], [1.313, 1.1, 8.785], [2.362, 8.671, 2.299], [9.08, 6.833, 9.31], [9.79, 8.707, 0.799], [5.495, 4.691, 6.133], [6.531, 4.612, 3.03], [1.189, 7.522, 5.491], [9.78, 5.919, 3.742], [7.172, 0.561, 1.883], [4.366, 2.3, 1.747], [5.254, 2.13, 7.169], [8.821, 4.669, 5.715], [3.824, 0.981, 9.132], [4.189, 7.924, 0.072], [7.721, 2.599, 5.994], [5.395, 7.376, 7.252], [1.52, 8.162, 8.446], [10.534, 6.253, 7.024], [6.33, 5.278, 9.14], [0.827, 6.746, 1.171], [0.495, 5.452, 9.274], [2.633, 5.945, 10.317], [1.969, 10.253, 7.134], [1.338, 0.552, 2.602], [4.769, 6.23, 1.987], [2.213, 6.549, 3.429], [9.747, 1.869, 9.011], [10.74, 2.485, 5.914], [7.837, 6.264, 1.507], [5.417, 1.899, 4.507], [4.239, 10.519, 3.505], [6.022, 8.812, 1.97], [4.941, 10.438, 0.378], [5.267, 9.848, 6.085], [2.634, 4.754, 1.695], [6.807, 8.422, 10.523]], "Si": [[5.494, 8.979, 7.449], [4.081, 2.289, 8.32], [1.697, 8.062, 3.835], [0.243, 1.59, 9.862], [8.217, 10.208, 8.5], [1.215, 6.05, 6.204], [9.892, 5.679, 8.504], [5.38, 8.891, 0.407], [5.96, 3.863, 9.829]]}}, "structure_relaxed_by_dft": {"cubic_cell_side_angstrom": 10.807, "positions_angstrom": {"Al": [[2.51, 0.196, 3.845], [4.298, 9.18, 4.71], [1.992, 4.724, 3.462], [5.519, 6.427, 5.757], [1.98, 6.505, 8.829], [8.262, 1.796, 9.879]], "Hf": [[8.048, 9.726, 1.283], [7.437, 4.127, 7.144], [8.057, 4.127, 1.705], [9.758, 6.943, 1.964], [2.727, 10.103, 9.029], [10.48, 1.919, 1.899], [0.996, 4.829, 0.393], [1.332, 1.339, 6.637], [2.952, 6.954, 1.309], [9.472, 9.88, 4.29], [4.722, 4.186, 2.233], [6.47, 6.956, 2.812], [0.34, 9.009, 6.969], [7.155, 7.057, 8.93], [0.687, 9.713, 1.402], [10.12, 3.736, 4.596], [6.709, 1.014, 5.864], [4.206, 2.989, 5.511], [5.276, 0.666, 2.117], [8.812, 6.648, 5.411]], "O": [[7.612, 0.574, 7.621], [4.458, 3.47, 9.359], [7.114, 8.999, 8.008], [4.703, 7.507, 4.553], [9.711, 9.657, 8.216], [0.701, 2.812, 0.101], [1.888, 9.626, 10.708], [8.731, 2.496, 0.636], [9.654, 10.805, 2.434], [0.105, 10.612, 5.559], [9.046, 4.357, 8.369], [6.975, 6.713, 4.731], [8.349, 8.369, 2.98], [6.208, 3.964, 0.599], [2.379, 5.822, 7.258], [4.522, 9.304, 8.632], [3.611, 4.169, 3.993], [0.159, 8.504, 3.299], [10.74, 0.549, 0.28], [0.741, 3.469, 2.972], [1.109, 4.848, 5.118], [2.478, 9.325, 4.653], [9.488, 8.471, 5.775], [2.884, 2.736, 7.252], [9.877, 4.945, 1.114], [8.054, 10.765, 10.059], [2.653, 1.468, 5.058], [7.011, 2.819, 9.145], [7.704, 6.307, 7.128], [9.05, 2.922, 3.086], [7.76, 10.642, 4.718], [1.329, 1.088, 8.79], [2.353, 8.673, 2.312], [9.067, 6.839, 9.307], [9.773, 8.702, 0.808], [5.496, 4.681, 6.123], [6.524, 4.624, 3.032], [1.181, 7.51, 5.484], [9.745, 5.899, 3.736], [7.185, 0.584, 1.881], [4.375, 2.319, 1.738], [5.266, 2.127, 7.141], [8.853, 4.683, 5.755], [3.842, 0.951, 9.091], [4.171, 7.961, 0.093], [7.734, 2.619, 5.955], [5.411, 7.371, 7.255], [1.532, 8.146, 8.433], [10.531, 6.269, 7.032], [6.333, 5.261, 9.105], [0.822, 6.747, 1.166], [0.503, 5.447, 9.275], [2.643, 5.942, 10.322], [1.982, 10.236, 7.128], [1.329, 0.556, 2.604], [4.767, 6.249, 1.987], [2.2, 6.535, 3.421], [9.748, 1.863, 9.003], [10.742, 2.453, 5.89], [7.823, 6.263, 1.491], [5.417, 1.881, 4.458], [4.224, 10.492, 3.511], [6.035, 8.818, 1.971], [4.947, 10.479, 0.418], [5.267, 9.848, 6.088], [2.63, 4.757, 1.699], [6.793, 8.439, 10.513]], "Si": [[5.506, 8.979, 7.451], [4.091, 2.276, 8.302], [1.692, 8.052, 3.833], [0.248, 1.583, 9.858], [8.228, 10.212, 8.488], [1.208, 6.04, 6.206], [9.89, 5.681, 8.511], [5.371, 8.926, 0.414], [5.955, 3.858, 9.818]]}}, "run_times": ["melt and quench on the learned potential PET-MAD-S 1.6 (with VASP's single points, to correct its pressure), 6 runs (99 to 102 atoms): 5,578 to 7,244 s each on 4 vCPUs (AMD EPYC).", "r²SCAN+rVV10 relaxation in VASP, 6 runs (99 to 102 atoms): 221 to 724 s each on 16 vCPUs (AMD EPYC, Intel Xeon).", "r²SCAN response to a field in VASP, 4 runs (99 to 102 atoms): 1,252 to 2,343 s each on 16 vCPUs (AMD EPYC).", "r²SCAN+rVV10 force constants in VASP, 4 runs (99 to 102 atoms): 598 to 960 s each on 16 vCPUs (AMD EPYC).", "r²SCAN+rVV10 elastic constants in VASP, 6 runs (99 to 102 atoms): 812 to 1,146 s each on 16 vCPUs (AMD EPYC, Intel Xeon).", "HSE06 levels in VASP, 4 runs (99 to 102 atoms): 157 to 244 s each on 16 vCPUs (AMD EPYC, Intel Xeon).", "r²SCAN optical spectrum in VASP, 4 runs (99 to 102 atoms): 446 to 783 s each on 16 vCPUs (AMD EPYC, Intel Xeon)."]}